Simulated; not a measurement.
{"formula": "ZrTiPt6", "space_group": "P6_3/mmc", "property": "orbital make-up of the electronic states", "method": {"name": "r²SCAN, with Löwdin's projections of the states", "program": "our DFT code", "known_error": "In our tests on 61 crystals, our DFT code and VASP agreed within 0.05 eV on a centre and 1 point on a share nine times in ten, but another choice of orbitals often changes a share by 10 to 60% of itself, and typically moves a centre by 0.1 eV, or by 0.3 for an early metal's d and 0.7 for a metal's p."}, "notes": ["Our DFT code projects the states on free atoms' orbitals, made orthogonal by Löwdin's method, and our own script averages over energy, so counts and shares are approximate.", "A shell's centre is the mean energy of the middle 80% of its filled states, over all its element's atoms, and its marks are the means around their 10% and 90% points. Its count includes its share of the bonds, so a formally empty shell has one too.", "Energies are from the Fermi level, and states are counted down to −12 eV, or −17 for Zr 4d and Ti 3d. A shell may have gaps between its marks, so its centre is a mean and needn't be a level. Weight in a distant band can pull a mark far out, and the centre too.", "Densities of states are of both spins, and are converged to about 5%, except beside narrow peaks and in dips. Those at the Fermi level are averaged over about 0.1 eV, so beside a steep edge they take in its tail.", "The rest of the states lies in shells that aren't named, such as most elements' outer s, or in no orbital, as between the atoms. Most metals' empty p shells aren't projected on, so their neighbours' counts and shares take in part of that weight.", "These states are calculated without spin–orbit coupling, which would split Pt 5d."], "values": {"filled_shells": {"Zr 4d": {"electrons_per_atom": 2.9, "centre_eV": -3.96, "lower_mark_eV": -6.7, "upper_mark_eV": -1.4}, "Ti 3d": {"electrons_per_atom": 2.7, "centre_eV": -3.29, "lower_mark_eV": -6.2, "upper_mark_eV": -1.2}, "Pt 5d": {"electrons_per_atom": 9.0, "centre_eV": -3.92, "lower_mark_eV": -6.2, "upper_mark_eV": -1.5}}, "states_at_the_fermi_level_per_eV_per_atom": 0.13, "mean_states_per_eV_per_atom_in_ranges_from_the_fermi_level": {"−1.5 to 0 eV": 0.54, "−0.3 to 0 eV": 0.18, "0 to 0.3 eV": 0.57, "0 to 1.5 eV": 0.95}, "shares_at_the_fermi_level_percent": {"Pt 5d": 44, "Ti 3d": 27, "Zr 4d": 5, "the rest": 23}, "states_at_the_fermi_level_per_eV_per_atom_of_its_element": {"Zr 4d": 0.058, "Ti 3d": 0.29, "Pt 5d": 0.079}}, "structure": {"cell": {"a": 5.621, "c": 9.184}, "sites": [["Zr", "2a", 0, 0, 0], ["Ti", "2c", "1/3", "2/3", 0.25], ["Pt", "6g", 0.5, 0, 0], ["Pt", "6h", 0.8298, 0.6596, 0.25]], "relaxed_in": "r²SCAN", "starting_structure": "a calculated one, made by putting other elements into a structure from the Materials Project or the Crystallography Open Database and relaxing it with the learned potential PET-OMat"}, "ground_state": {"method": "r²SCAN", "program": "our DFT code", "energy_above_hull_meV_per_atom": 17, "magnetic_order": "none"}, "notes_on_the_results": {"notes": ["Within 1.5 eV of the Fermi level the density of states, per eV and atom and averaged over about 0.1 eV, is highest (1.26) at +0.70 eV. Within 1.5 eV of the Fermi level it is lowest (0.10) at −0.10 eV."]}, "run_times": {"this_property": ["Our DFT code, r²SCAN single point with density of states (16 atoms, 196 k-points, 1,372-point k-mesh for the density of states): 45 s on 16 vCPUs (Intel Xeon)."]}}